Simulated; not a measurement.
{"formula": "Cs2PuI2Cl4", "space_group": "C2/m", "property": "relaxed structure and formation energy", "method": {"name": "r²SCAN+U (U = 1 eV on Pu)", "program": "dft", "known_error": "On 18 oxides and halides of Np and Pu in our tests, each left out of the fit of its elements' energies, it missed measured formation enthalpies by 0.04 eV per atom on average, but, partly against estimated enthalpies, it put some halides 0.05 to 0.27 too low."}, "notes": ["A learned potential took the relaxation's first steps, and DFT finished it. No distortion of lower symmetry was looked for, except any that an order of spins or orbitals brings, so the crystal may be unstable against one.", "The values with spin–orbit coupling rest on a further run, with no atom moved and the spins started along c. All the others leave it out.", "The hull is built from a list of measured and predicted phases of these elements, in the same method. Most of those were relaxed by a learned potential and then loosely by DFT, which in a few left the potential's cell as it was.", "The energies of the metals with a U, and of O₂, F₂ and Cl₂, each have a shift that is fitted to measured formation enthalpies.", "The density takes Pu's mass number as 244.", "The formation energy is relative to bcc Cs, Pu's fitted energy, solid I₂ and Cl₂'s fitted energy.", "Our list of phases has no other structure of this formula, so none was compared.", "The moments on plutonium are the spins alone, without the orbital moment, which opposes the spin and is usually as large or larger. The real moments on plutonium, and their order, may be quite different, or they may vanish.", "Plutonium has no stable isotope, so this crystal is radioactive.", "Its gap is called direct or indirect in the zone of the magnetic cell, which is twice as large as the crystal's primitive cell and folds its bands.", "The formation energy isn't corrected for spin–orbit coupling.", "In our tests on NpO₂ and PuO₂, the gap in r²SCAN+U was 0.9 to 1.4 eV too narrow (against the measured gaps in McCleskey et al., J. Appl. Phys. 113, 013515, 2013).", "r²SCAN+U can choose the wrong magnetic order, or give one to a crystal that really has none."], "caution": "Some of these results are doubtful; see the notes after them.", "structure": {"cell": {"a": 13.49, "b": 7.991, "c": 8.072, "beta": 125.03}, "sites": [["Cs", "4i", 0.2449, 0, 0.718], ["Pu", "2a", 0, 0, 0], ["I", "4i", 0.2717, 0, 0.2338], ["Cl", "8j", 0.0221, 0.2261, 0.2512]], "relaxed_in": "r²SCAN+U (U = 1 eV on Pu)", "before_relaxation": {"source": "a calculated one from the Alexandria database", "space_group": "I4/mmm", "cell": {"a": 8.164, "c": 11.14}, "sites": [["Cs", "4d", 0, 0.5, 0.25], ["Pu", "2a", 0, 0, 0], ["I", "4e", 0, 0, 0.2706], ["Cl", "8h", 0.2247, 0.2247, 0]]}}, "values": {"formation_energy_eV_per_atom": -1.988, "energy_above_hull_meV_per_atom": 40, "band_gap_eV": 1.16, "gap_is_direct": false, "least_direct_gap_eV": 1.22, "density_g_per_cm3": 4.22, "volume_Å3_per_atom": 39.58, "magnetic_order": "antiferromagnetic", "kind_of_order_is_decided_in_this_method": true, "net_moment_μB_per_formula_unit": 0.0, "band_gap_with_spin_orbit_eV": 1.08, "dimensions_of_bonding": 3, "is_polar": false, "nearest_neighbours_Å": {"Pu–Cl": 2.6, "Pu–I": 3.01, "Cs–Cl": 3.67}, "neighbours": {"Cs": "8 Cl at 3.67 to 4.34 Å and 4 I (1 at 3.97, 2 at 4.03 and 1 at 4.13 Å) [CsCl₈I₄ cuboctahedron]", "Pu": "4 Cl at 2.60 Å and 2 I at 3.01 Å [PuCl₄I₂ octahedron]", "I": "1 Pu at 3.01 Å and 4 Cs (1 at 3.97, 2 at 4.03 and 1 at 4.13 Å)", "Cl": "1 Pu at 2.60 Å and 4 Cs at 3.67 to 4.34 Å"}, "lowest_mixture_of_other_formulas": [{"formula": "Cs3PuCl6", "space_group": "C2/c", "share_of_atoms": 0.37, "formation_energy_eV_per_atom": -2.399, "structure_is_by_analogy": true}, {"formula": "PuCl3", "space_group": "P6_3/m", "share_of_atoms": 0.296, "formation_energy_eV_per_atom": -2.461, "structure_is_from": "the Materials Project"}, {"formula": "CsI3", "space_group": "Pnma", "share_of_atoms": 0.222, "formation_energy_eV_per_atom": -0.958, "structure_is_from": "the Materials Project"}, {"formula": "CsI", "space_group": "Pm-3m", "share_of_atoms": 0.111, "formation_energy_eV_per_atom": -1.78, "structure_is_from": "the Materials Project"}], "energy_above_that_mixture_meV_per_atom": 40}, "notes_on_the_results": {"notes": ["The crystal's relaxation began in space group I4/mmm with 9 atoms in the primitive cell, and didn't keep that symmetry.", "Occupations of the f shells' natural orbitals, out of 1 for each spin, with U = 1 eV on Pu: Pu, majority 0.99 × 4, 0.26, 0.20, 0.10 and minority 0.11 × 2, 0.09, 0.04, 0.03 × 2, 0.00. These 5f orbitals are found without spin–orbit coupling, which would mix them, so the real states are combinations of them.", "The electrons with a U may settle in several states, and this is the lowest that a search found in this cell. The orbitals with a U have less symmetry than the starting structure, and the atoms were free to follow. An order of f orbitals can distort a crystal far more here than it really does."]}, "run_times": {"relaxation_and_ground_state": ["The learned potential PET-OMat, first guess at the structure, which DFT may not use (9 atoms): 8 s on 4 vCPUs (AMD EPYC).", "r²SCAN+U single point, 14 runs (spin-polarised): from 31 s (9 atoms, 3×3×3 k-mesh) to 2.8 min (18 atoms, 18 k-points, light settings) on 4 vCPUs (Intel Xeon), summing to 16 min.", "r²SCAN+U single point (18 atoms, 16 k-points, spin-polarised, light settings): 38 s on 16 vCPUs (Intel Xeon).", "r²SCAN+U search for the lowest filling of the orbitals, 3 runs (spin-polarised, light settings): from 23 s to 4.5 min (both of those: 9 atoms, 2×2×2 k-mesh) on 4 vCPUs (Intel Xeon), summing to 5.7 min.", "r²SCAN+U relaxation (9 atoms, 3×3×3 k-mesh, spin-polarised, 17 steps): 9.7 min on 4 vCPUs (Intel Xeon).", "r²SCAN+U relaxation, 4 runs (spin-polarised): from 59 s (18 atoms, 64 k-points, 2 steps) to 1.9 min (9 atoms, 128 k-points, 2 steps) on 16 vCPUs, summing to 6.6 min.", "r²SCAN+U single point with band energies, 3 runs (18 atoms, spin-polarised): from 19 s (15 k-points, bands at 10 k-points) to 51 s (64 k-points, bands at 21 k-points) on 16 vCPUs, summing to 1.9 min.", "r²SCAN+U+SOC single point with band energies (18 atoms, 15 k-points, bands at 10 k-points): 4.3 min on 16 vCPUs (Intel Xeon).", "Together these used 5.7 vCPU-hours."]}}